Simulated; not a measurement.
{"formula": "CrOCl", "space_group": "Pmmn", "property": "the elastic constants, and the bulk, shear and Young's moduli", "method": {"name": "small strains, starting from the crystal as relaxed in LDA", "program": "our DFT code", "run_in": "LDA", "as_run": ["Our DFT code strained the relaxed crystal, in LDA."], "by_quantity": ["bulk modulus: LDA, Hill's mean"], "in_general": "The cell is strained slightly along each independent direction, its atoms are relaxed, and the elastic constants are read from the stresses, in the ground state's own method and magnetic order. The moduli are Hill's means for a dense polycrystal at 0 K. They say how a perfect crystal gives at first, and nothing of when it yields or breaks. Our DFT code, VASP or ABINIT gives the forces and stresses, and our own scripts fit the constants to them. Outside our DFT code they also relax the atoms, and they correct VASP's stress for its cutoff."}, "notes": ["Our DFT code strained the relaxed crystal, in LDA."], "caution": "Some of these results are doubtful; see the notes after them.", "structure": {"origin_choice": 2, "cell": {"a": 3.083, "b": 3.795, "c": 7.504}, "sites": [["Cr", "2a", 0.25, 0.25, 0.11], ["O", "2b", 0.25, 0.75, 0.0586], ["Cl", "2b", 0.25, 0.75, 0.6677]], "relaxed_in": "LDA", "starting_structure": "a calculated one from the Materials Project"}, "values": {"bulk_modulus_in_GPa": 48, "shear_modulus_in_GPa": 31, "Young's_modulus_in_GPa": 77}, "notes_on_the_results": {"notes": ["Elastic constants in GPa (atoms relaxed under strains of about 1%, x along a and y in the plane of a and b, averaged over magnetic domains): C₁₁ = 142, C₁₂ = 27.6, C₁₃ = 17.5, C₂₂ = 288, C₂₃ = 15.3, C₃₃ = 34.8, C₄₄ = 13.2, C₅₅ = 15.8, C₆₆ = 37.0.", "A polycrystal, by Hill's mean: bulk modulus 48.5 GPa, shear modulus 31.0 GPa, Young's modulus 76.6 GPa, Poisson's ratio 0.24. The crystal is so anisotropic that the mean is only a rough guide, since Reuss's and Voigt's bounds put the bulk modulus between 31.8 and 65.1 GPa and the shear modulus between 21.8 and 40.2 GPa."]}, "run_times": {"this_calculation": ["Our DFT code, LDA relaxation in a fixed cell for the elastic constants, 9 runs (12 atoms, 96 k-points, spin-polarised): from 4 s (1 step) to 11 s (5 steps) on 16 vCPUs, summing to 66 s."]}}